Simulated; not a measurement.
{"formula": "SrMg14NiO16", "space_group": "Pmmm", "property": "altermagnetism and spin splitting", "method": {"name": "r²SCAN+U (U = 2.4 eV on Ni)", "program": "dft", "known_error": "Its classing of a given order agreed with a second analysis for all 137 antiferromagnets in our tests, so it is as sure as the calculated order and structure."}, "notes": ["The remaining notes are on the crystal's structure and ground state.", "In our tests on oxides of divalent Mn or Ni, the gap in r²SCAN with a U was mostly too narrow, by up to 1.8 eV.", "r²SCAN+U can choose the wrong magnetic order, or give one to a crystal that really has none."], "structure": {"cell": {"a": 4.338, "b": 8.54, "c": 8.552}, "sites": [["Sr", "1a", 0, 0, 0], ["Mg", "1c", 0, 0, 0.5], ["Mg", "1g", 0, 0.5, 0.5], ["Mg", "2o", 0.5, 0.2604, 0], ["Mg", "2p", 0.5, 0.2517, 0.5], ["Mg", "2s", 0.5, 0, 0.2595], ["Mg", "2t", 0.5, 0.5, 0.2499], ["Mg", "4u", 0, 0.2561, 0.2553], ["Ni", "1e", 0, 0.5, 0], ["O", "1b", 0.5, 0, 0], ["O", "1d", 0.5, 0, 0.5], ["O", "1f", 0.5, 0.5, 0], ["O", "1h", 0.5, 0.5, 0.5], ["O", "2m", 0, 0.2709, 0], ["O", "2n", 0, 0.2547, 0.5], ["O", "2q", 0, 0, 0.2719], ["O", "2r", 0, 0.5, 0.2557], ["O", "4v", 0.5, 0.2505, 0.2497]], "relaxed_in": "r²SCAN+U (U = 2.4 eV on Ni)", "starting_structure": "a calculated one from the Materials Project"}, "values": {"is_altermagnet": false, "largest_spin_moment_within_a_sphere_μB": 1.64}, "ground_state": {"method": "r²SCAN+U", "program": "dft", "energy_above_hull_meV_per_atom": 98, "magnetic_order": "antiferromagnetic"}, "notes_on_the_results": {"notes": ["In the calculated order, spins are opposed in all of the Ni–Ni pairs at 4.34 Å. The real crystal's pattern can be another.", "It isn't an altermagnet, since a translation takes one spin's atoms to the other's, which makes the two spins' bands the same at every k-point. None of the orders that were searched is one."]}}